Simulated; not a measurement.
{"formula": "BaMoF6", "space_group": "P-1", "property": "phonon spectrum", "method": {"name": "harmonic phonons by finite displacements in r²SCAN+U", "program": "The DFT code for the forces and phonopy 4.13 for the interpolation, with our own scripts for the force constants and sums", "known_error": "In our tests of r²SCAN on magnetic insulators, mostly with a U, the highest optical frequency at Γ, without any longitudinal shift, was typically 1% from the measured one and at worst 35% (17 crystals), and the entropy, which lacks the spins' part, up to 22% too low (4)."}, "notes": ["The force constants are from frozen waves at 12 distinct wavevectors, on a superlattice that is at least 12 Å across.", "The LO–TO splitting is from Born charges and ε∞ found by perturbation theory with PBEsol+U, on the crystal as relaxed in PBEsol+U, with a U of 4.38 eV on Mo, so the longitudinal modes and the highest frequency are less sure than the rest.", "The optical frequencies at Γ are without the shift of the longitudinal modes.", "The sums over the modes are given whether or not the crystal survives to each temperature, and leave out anharmonicity, thermal expansion and the spins' part.", "An instability between the calculated wavevectors could be missed, as could a weak one to a uniform strain.", "The Debye temperature is that of a Debye spectrum with the same mean frequency, and can lie far from the usual one, which rests on the sound waves.", "The dispersion's lines are in the reciprocal axes of the conventional cell, and run from Γ up to the wave that doubles the primitive cell. A point with * is interpolated, which is least sure for the lowest branches, and can make a real mode imaginary. At ζ = 0 the longitudinal modes have their shift for that direction.", "Wavevectors q are in the reciprocal axes of the conventional cell.", "The remaining notes are on the crystal's structure and ground state.", "The gap in r²SCAN+U may be too narrow, but a U on Mo or W can also open a gap in a crystal that is really a metal.", "r²SCAN+U can choose the wrong magnetic order, or give one to a crystal that really has none.", "With a U, an order of the d orbitals can distort a crystal far more than it really does."], "caution": "Some of these results are doubtful; see the notes after them.", "values": {"has_imaginary_modes": false, "highest_frequency_cm-1": 631, "optical_frequencies_at_gamma_cm-1": [94, 98, 101, 110, 134, 158, 169, 193, 207, 215, 217, 227, 247, 275, 288, 480, 493, 517, 528, 533, 609], "highest_longitudinal_frequency_at_gamma_cm-1": 631, "frequencies_at_zone_boundary_cm-1": {"q = (0, 1/2, 1/2)": [51, 65, 70, 86, 90, 118, 120, 122, 150, 154, 188, 189, 208, 223, 243, 275, 278, 293, 482, 501, 511, 560, 583, 605], "q = (1/2, 1/2, 0)": [56, 63, 75, 85, 91, 117, 128, 130, 147, 164, 178, 205, 207, 233, 237, 258, 276, 304, 476, 495, 533, 553, 574, 607], "q = (1/2, 0, 1/2)": [56, 66, 73, 91, 102, 115, 117, 127, 147, 162, 181, 201, 205, 238, 238, 270, 273, 293, 483, 509, 527, 536, 579, 605], "q = (0, 0, 1/2)": [64, 71, 77, 90, 107, 107, 111, 128, 141, 169, 180, 203, 221, 224, 229, 265, 278, 294, 485, 508, 510, 535, 605, 614], "q = (1/2, 0, 0)": [64, 68, 80, 90, 97, 115, 119, 131, 141, 178, 184, 198, 205, 236, 240, 255, 272, 306, 484, 486, 505, 541, 605, 631], "q = (0, 1/2, 0)": [64, 74, 75, 90, 92, 108, 113, 125, 153, 172, 200, 210, 214, 223, 225, 263, 270, 298, 475, 508, 512, 533, 606, 625], "q = (1/2, 1/2, 1/2)": [73, 87, 92, 100, 103, 109, 111, 115, 144, 161, 174, 193, 197, 212, 261, 262, 265, 322, 492, 499, 529, 534, 556, 608]}, "dispersion_cm-1": {"(ζ, 0, 0)": {"ζ = 0": [0, 0, 0, 95, 98, 105, 134, 147, 158, 169, 193, 211, 217, 226, 227, 254, 275, 296, 484, 493, 517, 528, 609, 625], "ζ = 1/8*": [19, 26, 35, 93, 101, 104, 130, 144, 153, 175, 191, 208, 215, 228, 231, 254, 274, 298, 483, 493, 513, 533, 608, 626], "ζ = 1/4*": [37, 49, 66, 87, 100, 110, 120, 138, 147, 180, 188, 206, 211, 230, 238, 254, 272, 302, 482, 491, 507, 538, 607, 628], "ζ = 3/8*": [53, 69, 76, 91, 97, 109, 119, 134, 143, 179, 185, 203, 205, 234, 240, 254, 272, 305, 482, 488, 505, 540, 605, 630], "ζ = 1/2": [64, 68, 80, 90, 97, 115, 119, 131, 141, 178, 184, 198, 205, 236, 240, 255, 272, 306, 484, 486, 505, 541, 605, 631]}, "(0, ζ, 0)": {"ζ = 0": [0, 0, 0, 98, 98, 101, 134, 146, 158, 179, 194, 207, 217, 223, 227, 249, 275, 292, 491, 493, 517, 532, 609, 618], "ζ = 1/8*": [19, 24, 30, 97, 98, 101, 128, 145, 156, 179, 197, 209, 214, 219, 231, 250, 275, 293, 483, 500, 517, 532, 609, 619], "ζ = 1/4*": [38, 47, 59, 92, 95, 105, 117, 140, 155, 177, 202, 206, 213, 220, 230, 254, 274, 295, 477, 505, 516, 533, 608, 622], "ζ = 3/8*": [55, 65, 78, 90, 92, 100, 116, 131, 154, 174, 202, 207, 215, 223, 226, 260, 272, 297, 475, 507, 514, 533, 606, 624], "ζ = 1/2": [64, 74, 75, 90, 92, 108, 113, 125, 153, 172, 200, 210, 214, 223, 225, 263, 270, 298, 475, 508, 512, 533, 606, 625]}, "(0, 0, ζ)": {"ζ = 0": [0, 0, 0, 97, 98, 104, 134, 147, 158, 178, 194, 207, 216, 217, 227, 247, 275, 294, 493, 501, 517, 531, 607, 609], "ζ = 1/8*": [18, 24, 30, 95, 100, 105, 131, 145, 153, 179, 192, 209, 214, 218, 228, 250, 275, 295, 490, 504, 516, 532, 605, 611], "ζ = 1/4*": [36, 46, 59, 90, 100, 108, 124, 139, 146, 178, 186, 208, 215, 221, 228, 257, 275, 295, 487, 507, 513, 534, 604, 613], "ζ = 3/8*": [53, 64, 79, 89, 96, 110, 120, 129, 142, 173, 182, 204, 219, 223, 229, 263, 277, 295, 485, 508, 511, 535, 604, 614], "ζ = 1/2": [64, 71, 77, 90, 107, 107, 111, 128, 141, 169, 180, 203, 221, 224, 229, 265, 278, 294, 485, 508, 510, 535, 605, 614]}}, "density_of_states": {"bin_width_cm-1": 40, "percent_of_modes": [1, 10, 18, 10, 10, 12, 10, 4, 0, 0, 0, 2, 9, 5, 3, 6]}, "mean_frequency_cm-1": 258, "mean_frequency_by_element_cm-1": {"Ba": 90, "Mo": 257, "F": 286}, "debye_temperature_of_the_mean_frequency_K": 495, "widest_gap_cm-1": 150, "branch_groups": [{"branches": 18, "range_cm-1": [0, 322], "kinetic_energy_percent": {"F": 72, "Ba": 17, "Mo": 12}}, {"branches": 6, "range_cm-1": [472, 631], "kinetic_energy_percent": {"F": 85, "Mo": 15}}], "zero_point_energy_meV_per_atom": 48.0, "vibrational_free_energy_meV_per_atom": {"50 K": 48, "100 K": 44, "200 K": 29, "298 K": 5, "600 K": -109, "1000 K": -318}, "vibrational_entropy_J_per_K_mol_atoms": {"50 K": 2.9, "100 K": 9.1, "200 K": 19.8, "298 K": 27.7, "600 K": 43.6, "1000 K": 56.0}, "isochoric_heat_capacity_J_per_K_mol_atoms": {"50 K": 5.8, "100 K": 12.2, "200 K": 18.4, "298 K": 21.2, "600 K": 23.8, "1000 K": 24.5}, "isochoric_specific_heat_at_298_K_J_per_g_K": 0.489, "mean_on_site_force_constant_N_per_m": {"Ba": 79, "Mo": 598, "F": 125}, "rms_displacement_along_one_axis_at_298_K_Å": {"Ba": 0.102, "Mo": 0.089, "F": 0.128}, "rms_displacement_along_one_axis_at_0_K_Å": {"Ba": 0.04, "Mo": 0.037, "F": 0.068}, "rms_displacement_by_axis_at_298_K_Å": {"Ba": {"a": 0.097, "b": 0.104, "c": 0.104}, "Mo": {"a": 0.087, "b": 0.09, "c": 0.091}, "F": {"a": 0.124, "b": 0.129, "c": 0.129}}}, "structure": {"cell": {"a": 4.779, "b": 4.976, "c": 5.019, "alpha": 96.97, "beta": 97.14, "gamma": 97.62}, "sites": [["Ba", "1a", 0, 0, 0], ["Mo", "1h", 0.5, 0.5, 0.5], ["F", "2i", 0.1662, 0.5687, 0.2698], ["F", "2i", 0.2682, 0.1707, 0.5674], ["F", "2i", 0.4355, 0.7395, 0.8339]], "relaxed_in": "r²SCAN+U (U = 2.7 eV on Mo)", "starting_structure": "a calculated one, made by putting other elements into a structure from the Materials Project or the Crystallography Open Database and relaxing it with the learned potential PET-OMat"}, "ground_state": {"method": "r²SCAN+U", "program": "dft", "energy_above_hull_meV_per_atom": 0, "magnetic_order": "ferromagnetic", "kind_of_order_is_decided_in_this_method": false}, "notes_on_the_results": {"notes": ["The zone's boundary is listed only where a wave doubles the cell. The softest mode there has 56% of its kinetic energy on Ba, 23% on Mo and 21% on F. Ba moves furthest.", "The forces are those of its calculated ferromagnetic order at 0 K.", "Its d or f orbitals are ordered, and how its modes split depends on which of their states the search found.", "The remaining notes are on the crystal's structure and ground state.", "The crystal's relaxation began in space group R-3m with 8 atoms in the primitive cell, and didn't keep that symmetry.", "The magnetic order is undecided, since the lowest states are too close to rank with confidence.", "The gap depends on the order: in r²SCAN+U and on the same k-points, another state, with opposed spins and no net moment, has a gap that is 0.09 eV wider."]}, "run_times": {"this_property": ["r²SCAN+U single point, 172 runs (spin-polarised): from 23 s (8 atoms, 384 k-points) to 3.9 min (32 atoms, 96 k-points) on 16 vCPUs (Intel Xeon), summing to 4.3 h.", "PBEsol+U single point, 4 runs (8 atoms, spin-polarised): from 7 s (48 k-points, light settings) to 15 s (90 k-points) on 4 vCPUs (AMD EPYC), summing to 41 s.", "PBEsol+U search for the lowest filling of the orbitals, 2 runs (8 atoms, 3×3×3 k-mesh, spin-polarised, light settings): 7 to 36 s each on 4 vCPUs (AMD EPYC).", "PBEsol+U relaxation, 2 runs (8 atoms, spin-polarised): 16 s (90 k-points, 10 steps) and 17 s (360 k-points, 2 steps) on 16 vCPUs (AMD EPYC).", "PBEsol+U single point with band energies, 3 runs (8 atoms, 360 k-points, spin-polarised): from 10 s (bands at 15 k-points) to 13 s (bands at 262 k-points) on 16 vCPUs (AMD EPYC), summing to 34 s.", "PBEsol+U DFPT permittivity and Born charges with their ground state (8 atoms, 144 k-points, further k-points of its own for the field's response, spin-polarised): 57 s on 16 vCPUs (AMD EPYC).", "phonopy, phonon spectrum and thermal properties from given force constants (8 atoms): 4 s on 4 vCPUs (AMD EPYC).", "phonopy, phonon density of states from given force constants (8 atoms): 3 s on 4 vCPUs (AMD EPYC).", "phonopy, phonon dispersion from given force constants (8 atoms): 2 s on 4 vCPUs (AMD EPYC).", "Together these used 70 vCPU-hours."]}}